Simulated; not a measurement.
{"formula": "EuRu2GeAs", "space_group": "I4mm", "property": "relaxed structure and formation energy", "method": {"name": "r²SCAN", "program": "dft", "known_error": "On compounds other than oxides and halides in our tests, it missed measured formation enthalpies by 0.06 eV per atom and volumes by 1.6% on average. Its competing phases and elements may have used any of our builds. Put on one zero, their energies agreed within 0.13 meV per atom in nine of ten, but about one magnetic run in fifty ended in another state."}, "notes": ["A learned potential took the relaxation's first steps, and DFT finished it. No distortion of lower symmetry was looked for, except any that an order of spins or orbitals brings, so the crystal may be unstable against one.", "The hull is built from a list of measured and predicted phases of these elements, in the same method. Most of those were relaxed by a learned potential and then loosely by DFT, which in a few left the potential's cell as it was.", "In our tests the cohesive energies of 22 transition metals missed by 0.4 eV per atom on average, and a compound carries its elements' errors in proportion.", "The states at the Fermi level are averaged over about 0.1 eV.", "Our list of phases has no other structure of this formula, so none was compared.", "r²SCAN puts Eu's filled 4f levels too high, which narrows the gap of a compound of divalent Eu or closes it, and its volume can be 5% too small. It also binds trivalent Eu too weakly, by about 0.6 eV for each Eu atom beyond its usual error, in our test against measurement.", "r²SCAN can choose the wrong magnetic order in a metal."], "caution": "Some of these results are doubtful; see the notes after them.", "structure": {"cell": {"a": 4.231, "c": 10.294}, "sites": [["Eu", "2a", 0, 0, 0], ["Ru", "4b", 0, 0.5, 0.2479], ["Ge", "2a", 0, 0, 0.364], ["As", "2a", 0, 0, 0.6343]], "relaxed_in": "r²SCAN", "before_relaxation": {"source": "a calculated one from the Open Quantum Materials Database", "space_group": "I4mm", "cell": {"a": 4.258, "c": 10.279}, "sites": [["Eu", "2a", 0, 0, 0], ["Ru", "4b", 0, 0.5, 0.2489], ["Ge", "2a", 0, 0, 0.367], ["As", "2a", 0, 0, 0.6342]]}}, "values": {"formation_energy_eV_per_atom": -0.725, "energy_above_hull_meV_per_atom": 0, "cohesive_energy_eV_per_atom": 5.03, "band_gap_eV": 0.0, "states_at_fermi_level_per_eV_per_atom": 0.62, "unenhanced_sommerfeld_coefficient_mJ_per_K2_per_mol_of_atoms": 1.47, "density_g_per_cm3": 9.04, "volume_Å3_per_atom": 18.43, "magnetic_order": "ferromagnetic", "kind_of_order_is_decided_in_this_method": false, "net_moment_μB_per_formula_unit": 6.8, "dimensions_of_bonding": 3, "is_polar": true, "nearest_neighbours_Å": {"Ru–As": 2.42, "Ru–Ge": 2.43, "Eu–As": 3.3}, "neighbours": {"Eu": "4 As at 3.30 Å, 4 Ge at 3.30 Å and 8 Ru (4 at 3.31 and 4 at 3.35 Å) [1 more As at 3.76 Å]", "Ru": "2 As at 2.42 Å, 2 Ge at 2.43 Å, 4 Ru at 2.99 Å and 4 Eu (2 at 3.31 and 2 at 3.35 Å)", "Ge": "4 Ru at 2.43 Å, 1 As at 2.78 Å and 4 Eu at 3.30 Å [1 more Eu at 3.75 Å]", "As": "4 Ru at 2.42 Å, 1 Ge at 2.78 Å and 4 Eu at 3.30 Å"}, "lowest_mixture_of_other_formulas": [{"formula": "EuRu2As2", "space_group": "I4/mmm", "share_of_atoms": 0.5, "formation_energy_eV_per_atom": -0.788, "structure_is_from": "the Materials Project"}, {"formula": "EuRu2Ge2", "space_group": "I4/mmm", "share_of_atoms": 0.5, "formation_energy_eV_per_atom": -0.607, "structure_is_from": "the Materials Project"}], "energy_above_that_mixture_meV_per_atom": -28}, "notes_on_the_results": {"notes": ["Through its 4 As, Eu shares edges with 4 Eu, and corners with 4 Eu (Eu–As–Eu 130°). That count leaves out Ru and Ge.", "The formation energy is relative to distorted bcc Eu (antiferromagnetic in r²SCAN), hcp Ru, diamond Ge and black As (not its usual form).", "The relaxed crystal is itself among the listed phases, one from OQMD.", "The magnetic order is undecided, since the lowest states are too close to rank with confidence."]}, "run_times": {"relaxation_and_ground_state": ["The learned potential PET-OMat, first guess at the structure, which DFT may not use (5 atoms): 9 s on 4 vCPUs (AMD EPYC).", "r²SCAN single point, 10 runs (spin-polarised): from 6 s (5 atoms, 128 k-points) to 22 s (5 atoms, 12×12×12 k-mesh) on 4 vCPUs (AMD EPYC), summing to 1.8 min.", "r²SCAN single point, 4 runs (spin-polarised): from 10 s (10 atoms, 256 k-points, light settings) to 52 s (20 atoms, 432 k-points) on 16 vCPUs (AMD EPYC), summing to 1.9 min.", "r²SCAN relaxation (5 atoms, 400 k-points, spin-polarised, 6 steps): 17 s on 4 vCPUs (AMD EPYC).", "r²SCAN single point with band energies (5 atoms, 12×12×12 k-mesh, bands at 210 k-points, spin-polarised): 12 s on 16 vCPUs (AMD EPYC).", "Together these used 42 vCPU-minutes."]}}